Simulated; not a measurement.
{"formula": "Gd3Mg3HgGa2", "space_group": "P-62m", "property": "relaxed structure and formation energy", "method": {"name": "r²SCAN", "program": "our DFT code", "known_error": "On alloys and other crystals with few anions or none in our tests, it missed measured formation enthalpies by 0.05 eV per atom and volumes by 1.5% on average. Its competing phases and elements may have used any of our builds. Put on one zero, their energies agreed within 0.13 meV per atom in nine of ten, but about one magnetic run in fifty ended in another state."}, "notes": ["A learned potential took the relaxation's first steps, and DFT finished it. No distortion of lower symmetry was looked for, except any that an order of spins or orbitals brings, so the crystal may be unstable against one.", "The values with spin–orbit coupling rest on a further run, with no atom moved and the spins started along c. All the others leave it out. In our tests on six compounds, our DFT code and VASP differed by 0.01 eV per atom on average in the coupling's effect on the formation energy.", "The hull is built from a list of measured and predicted phases of these elements, in the same method. Most of those were relaxed by a learned potential and then loosely by DFT, which in a few left the potential's cell as it was.", "The states at the Fermi level are averaged over about 0.1 eV.", "Our list of phases has no other structure of this formula, so none was compared.", "r²SCAN can choose the wrong magnetic order in a metal."], "caution": "Some of these results are doubtful; see the notes after them.", "structure": {"cell": {"a": 7.384, "c": 4.474}, "sites": [["Gd", "3f", 0.4256, 0, 0], ["Mg", "3g", 0.7531, 0, 0.5], ["Hg", "1a", 0, 0, 0], ["Ga", "2d", "1/3", "2/3", 0.5]], "relaxed_in": "r²SCAN", "before_relaxation": {"source": "a calculated one from the Open Quantum Materials Database", "space_group": "P-62m", "cell": {"a": 7.395, "c": 4.476}, "sites": [["Gd", "3f", 0.4262, 0, 0], ["Mg", "3g", 0.7519, 0, 0.5], ["Hg", "1a", 0, 0, 0], ["Ga", "2d", "1/3", "2/3", 0.5]]}}, "values": {"formation_energy_eV_per_atom": -0.533, "energy_above_hull_meV_per_atom": 0, "cohesive_energy_eV_per_atom": 3.13, "band_gap_eV": 0.0, "states_at_fermi_level_per_eV_per_atom": 0.37, "unenhanced_sommerfeld_coefficient_mJ_per_K2_per_mol_of_atoms": 0.87, "density_g_per_cm3": 6.95, "volume_Å3_per_atom": 23.48, "magnetic_order": "antiferromagnetic", "kind_of_order_is_decided_in_this_method": true, "net_moment_μB_per_formula_unit": 0.0, "formation_energy_with_spin_orbit_eV_per_atom": -0.553, "band_gap_with_spin_orbit_eV": 0.0, "states_at_fermi_level_with_spin_orbit_per_eV_per_atom": 0.36, "dimensions_of_bonding": 3, "is_polar": false, "nearest_neighbours_Å": {"Mg–Ga": 2.83, "Mg–Hg": 2.89, "Gd–Ga": 3.14}, "neighbours": {"Gd": "4 Ga at 3.14 Å, 1 Hg at 3.14 Å, 6 Mg (2 at 3.29 and 4 at 3.53 Å) and 4 Gd at 3.81 Å", "Mg": "2 Ga at 2.83 Å, 2 Hg at 2.89 Å, 2 Mg at 3.16 Å and 6 Gd (2 at 3.29 and 4 at 3.53 Å)", "Hg": "6 Mg at 2.89 Å and 3 Gd at 3.14 Å", "Ga": "3 Mg at 2.83 Å and 6 Gd at 3.14 Å"}, "lowest_mixture_of_other_formulas": [{"formula": "GdMgGa", "space_group": "P-62m", "share_of_atoms": 0.667, "formation_energy_eV_per_atom": -0.533, "structure_is_from": "the Materials Project"}, {"formula": "GdMgHg", "space_group": "P-62m", "share_of_atoms": 0.333, "formation_energy_eV_per_atom": -0.449, "structure_is_from": "Alexandria"}], "energy_above_that_mixture_meV_per_atom": -27}, "notes_on_the_results": {"notes": ["The formation energy is relative to ferromagnetic hcp Gd, hcp Mg, solid Hg and α-Ga.", "The relaxed crystal is itself among the listed phases, one from OQMD.", "In its magnetic order, a distortion shifts atoms by up to 0.01 Å, which is averaged out in the structure that is given."]}, "run_times": {"relaxation_and_ground_state": ["The learned potential PET-OMat, first guess at the structure, which DFT may not use (9 atoms): 13 s on 4 vCPUs (AMD EPYC).", "Our DFT code, r²SCAN single point, 6 runs (spin-polarised): from 10 s (9 atoms, 45 k-points) to 27 s (9 atoms, 539 k-points) on 4 vCPUs (AMD EPYC), summing to 99 s.", "Our DFT code, r²SCAN single point, 8 runs (18 atoms, spin-polarised): from 22 s (144 k-points, light settings) to 41 s (210 k-points) on 16 vCPUs (Intel Xeon), summing to 3.7 min.", "Our DFT code, r²SCAN relaxation, 3 runs (spin-polarised, 4 steps): from 9 s (9 atoms, 200 k-points) to 33 s (18 atoms, 210 k-points) on 16 vCPUs (AMD EPYC), summing to 56 s.", "Our DFT code, r²SCAN single point with band energies (18 atoms, 210 k-points, bands at 127 k-points, spin-polarised): 2.6 min on 16 vCPUs (Intel Xeon).", "Our DFT code, r²SCAN single point with density of states (18 atoms, 48 k-points, 384-point k-mesh for the density of states, spin-polarised): 50 s on 16 vCPUs (Intel Xeon).", "Our DFT code, r²SCAN+SOC single point with density of states (18 atoms, 48 k-points, 384-point k-mesh for the density of states): 1.8 min on 16 vCPUs (Intel Xeon).", "Together these used 2.8 vCPU-hours."]}}